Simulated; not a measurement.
{"formula": "Al7BN8", "space_group": "Cm", "property": "point defect", "of": {"defect": "N vacancy", "site": ["N", "2a", 0.4203, 0, 0.6709]}, "method": {"name": "DD-RSH-CAM supercell at one k-point, with the atoms relaxed from where r²SCAN left them after a search in PBEsol, and corrected for its size, with r²SCAN's changes of energy in a larger supercell of 240 atoms", "program": "VASP 6.6.1, with our DFT code for the band gap and the permittivities, and pydefect 0.10.1 for the correction", "known_error": "Seven anion vacancies' levels were 0.2 eV from measured ones on average; those tests had no larger supercell and no relaxation in the hybrid."}, "notes": ["An element's sites are numbered in the order in which the structure lists them.", "The remaining notes are on the crystal's structure and ground state.", "The gap in r²SCAN is typically 20 to 30% too narrow, by our tests."], "caution": "Some of these results are doubtful; see the notes after them.", "structure": {"cell": {"a": 9.765, "b": 6.091, "c": 7.182, "beta": 132.7}, "sites": [["Al", "2a", 0, 0, 0], ["Al", "2a", 0.0951, 0, 0.6771], ["Al", "2a", 0.5158, 0, 0.004], ["Al", "4b", 0.2637, 0.2519, 0.5113], ["Al", "4b", 0.3422, 0.2446, 0.1726], ["B", "2a", 0.5887, 0, 0.6741], ["N", "2a", 0.3235, 0, 0.0039], ["N", "2a", 0.4203, 0, 0.6709], ["N", "2a", 0.7938, 0, 0.9766], ["N", "2a", 0.9055, 0, 0.6749], ["N", "4b", 0.0727, 0.2707, 0.5221], ["N", "4b", 0.1504, 0.2458, 0.1743]], "relaxed_in": "r²SCAN", "starting_structure": "an ordered model of a disordered alloy, made by putting other elements into a structure from the Materials Project or the Crystallography Open Database and relaxing it with the learned potential PET-OMat"}, "values": {"host_band_gap_eV": 5.96, "stable_charges": [3, 2, 1, 0, -1, -2], "transition_levels": [{"charges": "+3/+2", "above_valence_band_eV": 1.42, "below_conduction_band_eV": 4.55}, {"charges": "+2/+1", "above_valence_band_eV": 1.69, "below_conduction_band_eV": 4.27}, {"charges": "+1/0", "above_valence_band_eV": 4.77, "below_conduction_band_eV": 1.19}, {"charges": "0/-1", "above_valence_band_eV": 5.08, "below_conduction_band_eV": 0.89}, {"charges": "-1/-2", "above_valence_band_eV": 5.74, "below_conduction_band_eV": 0.22}], "capture_of_a_carrier": {"charge_before": 2, "captures": "electron", "zero_phonon_line_eV": 4.27, "relaxation_energy_eV": 1.14, "mean_phonon_energy_meV": 67, "huang_rhys_factor": 16.9, "classical_barrier_to_nonradiative_capture_eV": 2.14, "emission_peak_if_radiative_eV": 3.13, "emission_width_at_300_K_eV": 0.7}}, "ground_state": {"method": "r²SCAN", "program": "our DFT code", "energy_above_hull_meV_per_atom": 136, "magnetic_order": "none"}, "notes_on_the_results": {"notes": ["Charges from +3 to −3 were calculated, in a supercell of 96 atoms whose images lie 9.8 Å apart. There, at one mean-value k-point, away from Γ, VASP relaxed 55 defect structures with PBEsol, and then, with r²SCAN, the best at each charge that the defect held. A relaxation stops, often at its first step in the second functional, once it is predicted to gain under 4 meV more in the first or 8 meV in the second, and that gain is counted. One that runs out of steps may have up to 50 meV left. The size correction (after Kumagai and Oba) uses a static permittivity of 8.9 to 9.6 by axis. Each of three sites of N had its own search through the charges. The numbers here are for the site N2, on which the defect costs least in r²SCAN, to within 0.1 eV, in mid-gap. Of the six sites that N has, only three were calculated.", "VASP then relaxed the perfect cell and seven of the defect's structures in DD-RSH-CAM, on the same lattice. The perfect cell's atoms moved by up to 0.01 Å, which gained 0.01 eV, and the defect's structures were given the same moves beforehand. The valence-band top is the perfect cell's highest level, moved by r²SCAN's step from its k-point to the true top. The gap of 5.96 eV is DD-RSH-CAM's by our DFT code on r²SCAN's structure, plus the 0.01 eV by which relaxing widened it at the cell's k-point. DD-RSH-CAM's share of exact exchange falls from 100% at short range to 23% at long range, which is the inverse of the crystal's electronic permittivity, and is half way between at 0.3 Å.", "With r²SCAN, VASP also relaxed the states that are stable or nearly so in a larger supercell, of 240 atoms whose images lie 14.4 Å apart, and corrected them likewise. That changed their energies by −0.12 eV at +3, −0.06 eV at +2, −0.01 eV at +1, 0.00 eV at 0, +0.02 eV at −1 and +0.04 eV at −2. DD-RSH-CAM wasn't run in that cell, and its energies at those charges are given the same changes.", "As the Fermi level rises through the gap, the defect's charge goes from +3 to +2, then +1, then 0, then −1, then −2. (+3/+2) lies 1.42 eV above the valence-band top and 4.55 eV below the conduction-band bottom. (+2/+1) lies 1.69 eV above the valence-band top and 4.27 eV below the conduction-band bottom. (+1/0) lies 4.77 eV above the valence-band top and 1.19 eV below the conduction-band bottom. (0/−1) lies 5.08 eV above the valence-band top and 0.89 eV below the conduction-band bottom. (−1/−2) lies 5.74 eV above the valence-band top and 0.22 eV below the conduction-band bottom.", "Counting from the valence-band top, the study from r²SCAN's energies, in HSE06's gap of 5.1 eV, has (+3/+2) at 0.81 eV; (+2/+1) at 1.21 eV; (+1/0) at 4.17 eV; (0/−1) at 4.55 eV. That puts (+3/+2) 4.28 eV, (+2/+1) 3.87 eV, (+1/0) 0.92 eV and (0/−1) 0.54 eV below HSE06's conduction-band bottom.", "At a charge of +3, its nearest B (at first 1.63 Å away) moves about 0.55 Å outwards, and its 3 nearest Al (at first 1.90 Å away) move about 0.45 Å outwards. At a charge of +2, with one unpaired electron and 68% of the atoms' spin on five N and three Al, its nearest B (at first 1.63 Å away) moves about 0.55 Å outwards, and its 3 nearest Al (at first 1.90 Å away) move about 0.2 Å outwards. At a charge of +1, its nearest B (at first 1.63 Å away) moves about 0.55 Å outwards, and its 3 nearest Al (at first 1.90 Å away) move by under 0.05 Å on average. At a charge of 0, with one unpaired electron and 63% of the atoms' spin on four N, one Al and three B, its nearest B (at first 1.63 Å away) moves about 0.45 Å outwards, and its 3 nearest Al (at first 1.90 Å away) move by under 0.05 Å on average. At a charge of −1, its nearest B (at first 1.63 Å away) moves about 0.35 Å outwards, and its 3 nearest Al (at first 1.90 Å away) move about 0.05 Å inwards.", "The defect's own relaxation in DD-RSH-CAM gained 0.02 eV at +3, 0.02 eV at +2, 0.01 eV at +1, 0.03 eV at 0, 0.02 eV at −1, 0.02 eV at −2 and 0.04 eV at −3.", "At a charge of +2 the defect can capture an electron from the conduction-band bottom, which frees 4.27 eV. The atoms then move, by 1.9 amu^½ Å in mass-weighted distance, and give 1.14 eV to phonons, so the emission peaks at 3.13 eV. Of that relaxation, 0.24 eV is the correction for the cell's size, mostly for the ions' polarisation beyond it. The motion and its forces are only those within the cell. By the forces that set off that motion, the phonons' mean energy is 67 meV, and so the Huang–Rhys factor is 17. That makes the band 0.65 eV wide at half its height in the cold, and 0.70 eV at 300 K. The two states' parabolas cross 2.1 eV up, which is the classical barrier to capture without light. Any error in DD-RSH-CAM's gap passes into these energies. Stiff modes rule the phonons' mean energy, so the Huang–Rhys factor is a lower bound. This hybrid's light wasn't checked against measurement.", "That near the conduction-band bottom, and at so high a charge, (−1/−2) may not lie in the gap at all, given the error of the correction for the cell's size.", "The levels on the other sites are only for information, and are from r²SCAN's energies in the first supercell, counted from HSE06's valence-band top. On N6 it costs 0.88 eV more in mid-gap, and has (+3/+2) at 0.60 eV; (+2/+1) at 0.81 eV; (+1/0) at 3.79 eV; (0/−1) at 4.30 eV. On N4 it costs 0.80 eV more in mid-gap, and has (+3/+2) at 0.02 eV; (+2/+1) at 0.49 eV; (+1/0) at 4.14 eV; (0/−1) at 4.74 eV; (−1/−2) at 4.86 eV.", "In the study in r²SCAN, the last electron at a charge of −2 is bound hardly more deeply, if at all, than one that traps itself in the perfect crystal, which gains perhaps 0.32 eV with its self-interaction avoided. So it may belong or pass to the host, and that charge may not be stable."]}, "run_times": {"this_property": ["Our DFT code, r²SCAN DFPT permittivity and Born charges with their ground state (16 atoms, 4×4×4 k-mesh, further k-points of its own for the field's response): 8 s on 16 vCPUs (AMD EPYC).", "Our DFT code, RPA@r²SCAN dielectric matrix at one q-point with its ground state (16 atoms, 4 k-points, 655 empty bands, 150 eV screening cutoff): 11 s on 16 vCPUs (AMD EPYC).", "Our DFT code, DD-RSH-CAM single point (16 atoms, 32 k-points): 24 s on 16 vCPUs (AMD EPYC).", "Our DFT code, r²SCAN single point (16 atoms, 4×4×4 k-mesh): 10 s on 4 vCPUs (AMD EPYC).", "Our DFT code, HSE06 single point (16 atoms, 32 k-points): 18 s on 16 vCPUs (AMD EPYC).", "Our DFT code, r²SCAN single point with band energies (16 atoms, 108 k-points, bands at 4 k-points): 11 s on 4 vCPUs (AMD EPYC).", "Our DFT code, r²SCAN DFPT Γ-point phonons, permittivity and Born charges with their ground state (16 atoms, 4×4×4 k-mesh, further k-points of its own for the field's response): 24 s on 16 vCPUs (AMD EPYC).", "pydefect, finite-size charge corrections, 78 runs: 2 to 3 s each on 4 vCPUs (AMD EPYC), summing to 2.8 min.", "Its runs, timed or not, include those on the perfect crystal, and the semilocal search for the defect's structures."]}}